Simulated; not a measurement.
{"formula": "K6InP3", "space_group": "P1", "property": "relaxed structure and formation energy", "method": {"name": "r²SCAN+rVV10", "program": "dft"}, "notes": ["The hull is built from a list of measured and predicted phases of these elements, in the same method. Most of those were relaxed by a learned potential and then loosely by DFT, which in a few left the potential's cell as it was.", "A label such as K1 counts that element's sites, in the structure's order.", "The formation energy is relative to bcc K, fcc In and black P (measured enthalpies usually start from red P or else from white P, which lies higher).", "The relaxed crystal is itself among the listed phases, one from the Materials Project.", "The gap in r²SCAN+rVV10 is typically 20 to 30% too narrow, by our tests."], "structure": {"cell": {"a": 8.855, "b": 8.882, "c": 9.793, "alpha": 81.72, "beta": 72.76, "gamma": 60.23}, "sites": [["K", "1a", 0, 0, 0], ["K", "1a", 0.0162, 0.3462, 0.7252], ["K", "1a", 0.1656, 0.629, 0.5238], ["K", "1a", 0.3195, 0.5845, 0.1703], ["K", "1a", 0.3886, 0.7461, 0.7213], ["K", "1a", 0.4965, 0.0651, 0.503], ["K", "1a", 0.5247, 0.1026, 0.1352], ["K", "1a", 0.6269, 0.7116, 0.988], ["K", "1a", 0.7299, 0.3777, 0.495], ["K", "1a", 0.7858, -0.0066, 0.7235], ["K", "1a", 0.879, 0.6893, 0.2656], ["K", "1a", 0.9861, 0.3252, 0.1161], ["In", "1a", 0.1824, 0.0197, 0.3655], ["In", "1a", 0.3476, 0.3661, 0.8651], ["P", "1a", 0.0503, 0.6446, 0.8893], ["P", "1a", 0.1512, 0.3202, 0.3761], ["P", "1a", 0.3571, 0.0777, 0.8608], ["P", "1a", 0.4796, 0.7494, 0.3562], ["P", "1a", 0.6299, 0.3676, 0.876], ["P", "1a", 0.9161, -0.0057, 0.3532]], "relaxed_in": "r²SCAN+rVV10", "before_relaxation": {"source": "a calculated one from the Materials Project", "space_group": "P1", "cell": {"a": 8.923, "b": 8.937, "c": 9.913, "alpha": 81.74, "beta": 72.71, "gamma": 60.33}, "sites": [["K", "1a", 0, 0, 0], ["K", "1a", 0.0101, 0.3504, 0.7204], ["K", "1a", 0.1553, 0.6396, 0.5204], ["K", "1a", 0.3217, 0.5819, 0.1698], ["K", "1a", 0.3814, 0.7549, 0.7153], ["K", "1a", 0.489, 0.0759, 0.4966], ["K", "1a", 0.5129, 0.1083, 0.1266], ["K", "1a", 0.6214, 0.718, 0.98], ["K", "1a", 0.7241, 0.3869, 0.4882], ["K", "1a", 0.778, 0.0037, 0.7201], ["K", "1a", 0.8717, 0.6978, 0.2631], ["K", "1a", 0.9857, 0.3313, 0.1096], ["In", "1a", 0.1754, 0.0276, 0.3619], ["In", "1a", 0.3404, 0.3754, 0.8586], ["P", "1a", 0.0441, 0.6506, 0.8831], ["P", "1a", 0.1445, 0.3274, 0.3714], ["P", "1a", 0.3509, 0.0871, 0.8541], ["P", "1a", 0.4714, 0.7599, 0.3509], ["P", "1a", 0.6202, 0.3776, 0.87], ["P", "1a", 0.9111, 0.0017, 0.3511]]}}, "values": {"formation_energy_eV_per_atom": -0.492, "energy_above_hull_meV_per_atom": 0, "cohesive_energy_eV_per_atom": 2.37, "band_gap_eV": 1.2, "gap_is_direct": false, "least_direct_gap_eV": 1.21, "density_g_per_cm3": 2.3, "volume_Å3_per_atom": 31.92, "magnetic_order": "none", "dimensions_of_bonding": 3, "is_polar": true, "nearest_neighbours_Å": {"In–P": 2.52, "K–P": 3.15, "K–K": 3.19}, "neighbours": {"K1": "7 K (1 at 3.19 and 6 at 3.59 to 3.88 Å) and 4 P at 3.26 to 3.67 Å [KP₄ tetrahedron, uneven bonds, angles 104 to 115°]", "K2": "4 P at 3.22 to 3.46 Å, 6 K at 3.50 to 3.88 Å and 1 In at 3.67 Å", "K3": "7 K at 3.33 to 4.37 Å, 4 P (1 at 3.35, 1 at 3.36 and 2 at 3.42 Å) and 2 In at 3.65 and 4.05 Å", "K4": "5 K at 3.33 to 3.88 Å, 5 P at 3.35 to 3.97 Å and 1 In at 3.68 Å", "K5 and K10": "4 P at 3.28 to 3.46 Å, 5 K at 3.57 to 3.80 Å and 1 In at 3.61 to 3.65 Å", "K6": "4 P at 3.25 to 3.41 Å [KP₄, with angles of 83 to 125°]", "K7": "4 P at 3.25 to 3.67 Å, 2 In at 3.46 and 3.54 Å and 5 K at 3.51 to 3.81 Å [1 more P at 4.24 Å]", "K8": "4 P at 3.27 to 3.46 Å and 7 K at 3.38 to 3.93 Å [KP₄ tetrahedron]", "K9": "4 P at 3.27 to 3.57 Å, 7 K at 3.61 to 4.28 Å and 2 In at 3.64 and 4.19 Å", "K11": "4 P at 3.15 to 3.54 Å and 8 K (2 at 3.32 to 3.38 and 6 at 3.79 to 3.93 Å) [KP₄ tetrahedron, uneven bonds, angles 102 to 114°]", "K12": "5 K at 3.19 to 3.74 Å, 4 P at 3.28 to 3.66 Å and 2 In at 3.50 and 3.56 Å [2 more P at 4.31 to 4.40 Å]", "In1": "3 P (2 at 2.52 and 1 at 2.56 Å) and 5 K at 3.50 to 3.65 Å [InP₃ trigonal plane]", "In2": "3 P (1 at 2.53 and 2 at 2.54 Å) and 7 K at 3.46 to 4.05 Å [InP₃ trigonal plane]", "P1": "1 In at 2.54 Å and 9 K (8 at 3.26 to 3.54 and 1 at 3.97 Å)", "P2, P3, P4, P5 and P6": "1 In at 2.52 to 2.56 Å and 8 K at 3.15 to 3.79 Å"}, "lowest_mixture_of_other_formulas": [{"formula": "K3InP2", "space_group": "Ibam", "share_of_atoms": 0.6, "formation_energy_eV_per_atom": -0.53, "structure_is_from": "the Materials Project"}, {"formula": "K3P", "space_group": "P6_3/mmc", "share_of_atoms": 0.4, "formation_energy_eV_per_atom": -0.36, "structure_is_from": "the Materials Project"}], "energy_above_that_mixture_meV_per_atom": -29}, "notes_on_the_results": {"notes": ["DFT reaches this structure both by itself and after a learned potential has taken the relaxation's first steps. No distortion of lower symmetry was looked for, except any that an order of spins or orbitals brings, so the crystal may be unstable against one.", "An estimate puts this formula's other structure higher. It rests on a stored DFT result in the DFT code's r²SCAN, shifted by a fit to the scale of the DFT code's r²SCAN+rVV10. Only the shift depends on a structure that a learned potential relaxed. The nearest is in space group P-1, and is estimated to lie about 10 meV per atom higher.", "No moments survive from a start with parallel spins.", "The band gap is indirect, from a point near k = (0.6, 0.27, 0.6) to Γ. The least direct gap lies at Γ. Here k is in the reciprocal axes of the conventional cell."], "on_the_method": {"known_error": "On compounds with a large volume per atom in our tests, it missed measured formation enthalpies by 0.06 eV per atom and volumes by 1.7% on average. Its competing phases and elements may have used any of our builds. Put on one zero, their energies agreed within 0.13 meV per atom in nine of ten, but about one magnetic run in fifty ended in another state."}}, "run_times": {"relaxation_and_ground_state": ["The learned potential PET-MAD, first guess at the structure, which DFT may not use (20 atoms): 13 s on 4 vCPUs (AMD EPYC).", "r²SCAN+rVV10 single point, 3 runs (20 atoms): from 22 s (18 k-points, spin-polarised) to 28 s (75 k-points) on 16 vCPUs (Intel Xeon), summing to 78 s.", "r²SCAN+rVV10 relaxation, 2 runs (20 atoms): 9 s (12 k-points, 4 steps) and 18 s (18 k-points, 5 steps) on 16 vCPUs.", "r²SCAN+rVV10 single point with band energies, 2 runs (20 atoms, 18 k-points): 32 s (bands at 38 k-points) and 56 s (bands at 97 k-points) on 16 vCPUs (Intel Xeon).", "Together these used 52 vCPU-minutes."]}}